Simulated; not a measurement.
{"series": "H₂ splitting across the bonds of amorphous Zr₂Al₂O₇", "what_changes": "the bond", "about": "These values are gathered from the members' own records, and the series may have further members that aren't given here. A pair of members is compared in the methods that have both. The methods disagree on it if two put it in opposite orders, each by more than any stated margin, and it's otherwise too close to tell if one is within that margin. Signs are counted likewise. A percentage is null where the mean size is within the margin. Agreement between methods doesn't show that they're right.", "quantities": [{"quantity": "the lowest top over the free gas, in eV", "methods_and_checks": ["Plane-wave PAW DFT in VASP 6.6.1, at Γ, in periodic amorphous cells with no surface, which a learned potential quenched or annealed and DFT relaxed. The learned potential PET-MAD searched the bonds, and r²SCAN+rVV10 repeated a few. The other methods are single points at its structures. A molecule H–Y splits across a bond M–X, to give M–Y and X–H. It reacts, with no second one to help it, and energies have no zero-point term. A top is a path's highest saddle, and its barrier counts from the lowest minimum found before it, inside the film. A lowest value is among the few bonds that DFT repeated, and a typical one is a mean over about three near the potential's median. Energies over the free gas include the strain of making room in a cell of fixed volume, which a surface would spare, and which can outweigh the bonds' own energies in a dense film or for a large molecule. At a metal, Y usually ends among several cations, of which M is only one and needn't be the nearest, so a film's different bonds can give much the same products. In a silicate X may have no second Si, so that the reaction there cuts no bridge between two Si. These reactions missed our thin check against measurements: the lowest energies of reaction were about 1.1 eV (530%) too low, the measured ones lay between our lowest and typical ones, and one of three orders was wrong. In small molecules all four functionals put such tops about 0.2 eV (15%) under CCSD(T)'s, so their agreement doesn't bound the error. A typical value is also unsure by about 0.2 eV (11 to 27%), from the choice of bonds. In films with a metal, a harder search moved values by up to 0.4 eV (about half their size), and a large molecule's typical ones by far more."], "members": [{"member": "Al–O", "r²SCAN+rVV10": 1.26, "r²SCAN": 1.38, "rev-vdW-DF2": 1.31, "PBE0-D3(BJ)": 1.12}, {"member": "Zr–O", "r²SCAN+rVV10": 1.02, "r²SCAN": 1.15, "rev-vdW-DF2": 1.11, "PBE0-D3(BJ)": 0.92}], "agreement": {"margin": 0.1, "all methods": {"on_each_member's_sign": {"agree": 2, "disagree": 0}, "on_each_pair's_order": {"agree": 1, "disagree": 0}}, "r²SCAN against r²SCAN+rVV10": {"on_each_member's_sign": {"agree": 2, "disagree": 0}, "on_each_pair's_order": {"agree": 1, "disagree": 0}, "mean_difference": 0.125, "mean_absolute_difference_as_percent_of_the_mean_size": 11.0, "mean_absolute_difference_in_changes_between_members_as_percent_of_their_mean_size": 4.2}, "rev-vdW-DF2 against r²SCAN+rVV10": {"on_each_member's_sign": {"agree": 2, "disagree": 0}, "on_each_pair's_order": {"agree": 1, "disagree": 0}, "mean_difference": 0.07, "mean_absolute_difference_as_percent_of_the_mean_size": 6.1, "mean_absolute_difference_in_changes_between_members_as_percent_of_their_mean_size": 16.7}, "PBE0-D3(BJ) against r²SCAN+rVV10": {"on_each_member's_sign": {"agree": 2, "disagree": 0}, "on_each_pair's_order": {"agree": 1, "disagree": 0}, "mean_difference": -0.12, "mean_absolute_difference_as_percent_of_the_mean_size": 10.5, "mean_absolute_difference_in_changes_between_members_as_percent_of_their_mean_size": 16.7}}}, {"quantity": "the barrier at the bond with the lowest top, in eV", "methods_and_checks": ["Plane-wave PAW DFT in VASP 6.6.1, at Γ, in periodic amorphous cells with no surface, which a learned potential quenched or annealed and DFT relaxed. The learned potential PET-MAD searched the bonds, and r²SCAN+rVV10 repeated a few. The other methods are single points at its structures. A molecule H–Y splits across a bond M–X, to give M–Y and X–H. It reacts, with no second one to help it, and energies have no zero-point term. A top is a path's highest saddle, and its barrier counts from the lowest minimum found before it, inside the film. A lowest value is among the few bonds that DFT repeated, and a typical one is a mean over about three near the potential's median. Energies over the free gas include the strain of making room in a cell of fixed volume, which a surface would spare, and which can outweigh the bonds' own energies in a dense film or for a large molecule. At a metal, Y usually ends among several cations, of which M is only one and needn't be the nearest, so a film's different bonds can give much the same products. In a silicate X may have no second Si, so that the reaction there cuts no bridge between two Si. These reactions missed our thin check against measurements: the lowest energies of reaction were about 1.1 eV (530%) too low, the measured ones lay between our lowest and typical ones, and one of three orders was wrong. In small molecules all four functionals put such tops about 0.2 eV (15%) under CCSD(T)'s, so their agreement doesn't bound the error. A typical value is also unsure by about 0.2 eV (11 to 27%), from the choice of bonds. In films with a metal, a harder search moved values by up to 0.4 eV (about half their size), and a large molecule's typical ones by far more."], "members": [{"member": "Al–O", "r²SCAN+rVV10": 0.33, "r²SCAN": 0.33, "rev-vdW-DF2": 0.29, "PBE0-D3(BJ)": 0.33}, {"member": "Zr–O", "r²SCAN+rVV10": 0.39, "r²SCAN": 0.4, "rev-vdW-DF2": 0.39, "PBE0-D3(BJ)": 0.39}], "agreement": {"margin": 0.1, "all methods": {"on_each_member's_sign": {"agree": 2, "disagree": 0}, "on_each_pair's_order": {"agree": 0, "disagree": 0, "too_close_to_tell": 1}}, "r²SCAN against r²SCAN+rVV10": {"on_each_member's_sign": {"agree": 2, "disagree": 0}, "on_each_pair's_order": {"agree": 0, "disagree": 0, "too_close_to_tell": 1}, "mean_difference": 0.005, "mean_absolute_difference_as_percent_of_the_mean_size": 1.4, "mean_absolute_difference_in_changes_between_members_as_percent_of_their_mean_size": null}, "rev-vdW-DF2 against r²SCAN+rVV10": {"on_each_member's_sign": {"agree": 2, "disagree": 0}, "on_each_pair's_order": {"agree": 0, "disagree": 0, "too_close_to_tell": 1}, "mean_difference": -0.02, "mean_absolute_difference_as_percent_of_the_mean_size": 5.6, "mean_absolute_difference_in_changes_between_members_as_percent_of_their_mean_size": null}, "PBE0-D3(BJ) against r²SCAN+rVV10": {"on_each_member's_sign": {"agree": 2, "disagree": 0}, "on_each_pair's_order": {"agree": 0, "disagree": 0, "too_close_to_tell": 1}, "mean_difference": 0.0, "mean_absolute_difference_as_percent_of_the_mean_size": 0.0, "mean_absolute_difference_in_changes_between_members_as_percent_of_their_mean_size": null}}}, {"quantity": "the lowest energy of reaction, in eV", "methods_and_checks": ["Plane-wave PAW DFT in VASP 6.6.1, at Γ, in periodic amorphous cells with no surface, which a learned potential quenched or annealed and DFT relaxed. The learned potential PET-MAD searched the bonds, and r²SCAN+rVV10 repeated a few. The other methods are single points at its structures. A molecule H–Y splits across a bond M–X, to give M–Y and X–H. It reacts, with no second one to help it, and energies have no zero-point term. A top is a path's highest saddle, and its barrier counts from the lowest minimum found before it, inside the film. A lowest value is among the few bonds that DFT repeated, and a typical one is a mean over about three near the potential's median. Energies over the free gas include the strain of making room in a cell of fixed volume, which a surface would spare, and which can outweigh the bonds' own energies in a dense film or for a large molecule. At a metal, Y usually ends among several cations, of which M is only one and needn't be the nearest, so a film's different bonds can give much the same products. In a silicate X may have no second Si, so that the reaction there cuts no bridge between two Si. These reactions missed our thin check against measurements: the lowest energies of reaction were about 1.1 eV (530%) too low, the measured ones lay between our lowest and typical ones, and one of three orders was wrong. In small molecules all four functionals put such tops about 0.2 eV (15%) under CCSD(T)'s, so their agreement doesn't bound the error. A typical value is also unsure by about 0.2 eV (11 to 27%), from the choice of bonds. In films with a metal, a harder search moved values by up to 0.4 eV (about half their size), and a large molecule's typical ones by far more."], "members": [{"member": "Al–O", "r²SCAN+rVV10": 0.77, "r²SCAN": 0.89, "rev-vdW-DF2": 0.9, "PBE0-D3(BJ)": 0.55}, {"member": "Zr–O", "note": "M and X stay bonded.", "r²SCAN+rVV10": 0.53, "r²SCAN": 0.66, "rev-vdW-DF2": 0.62, "PBE0-D3(BJ)": 0.4}], "agreement": {"margin": 0.1, "all methods": {"on_each_member's_sign": {"agree": 2, "disagree": 0}, "on_each_pair's_order": {"agree": 1, "disagree": 0}}, "r²SCAN against r²SCAN+rVV10": {"on_each_member's_sign": {"agree": 2, "disagree": 0}, "on_each_pair's_order": {"agree": 1, "disagree": 0}, "mean_difference": 0.125, "mean_absolute_difference_as_percent_of_the_mean_size": 19.2, "mean_absolute_difference_in_changes_between_members_as_percent_of_their_mean_size": 4.2}, "rev-vdW-DF2 against r²SCAN+rVV10": {"on_each_member's_sign": {"agree": 2, "disagree": 0}, "on_each_pair's_order": {"agree": 1, "disagree": 0}, "mean_difference": 0.11, "mean_absolute_difference_as_percent_of_the_mean_size": 16.9, "mean_absolute_difference_in_changes_between_members_as_percent_of_their_mean_size": 16.7}, "PBE0-D3(BJ) against r²SCAN+rVV10": {"on_each_member's_sign": {"agree": 2, "disagree": 0}, "on_each_pair's_order": {"agree": 1, "disagree": 0}, "mean_difference": -0.175, "mean_absolute_difference_as_percent_of_the_mean_size": 26.9, "mean_absolute_difference_in_changes_between_members_as_percent_of_their_mean_size": 37.5}}}, {"quantity": "a typical top over the free gas, in eV", "methods_and_checks": ["Plane-wave PAW DFT in VASP 6.6.1, at Γ, in periodic amorphous cells with no surface, which a learned potential quenched or annealed and DFT relaxed. The learned potential PET-MAD searched the bonds, and r²SCAN+rVV10 repeated a few. The other methods are single points at its structures. A molecule H–Y splits across a bond M–X, to give M–Y and X–H. It reacts, with no second one to help it, and energies have no zero-point term. A top is a path's highest saddle, and its barrier counts from the lowest minimum found before it, inside the film. A lowest value is among the few bonds that DFT repeated, and a typical one is a mean over about three near the potential's median. Energies over the free gas include the strain of making room in a cell of fixed volume, which a surface would spare, and which can outweigh the bonds' own energies in a dense film or for a large molecule. At a metal, Y usually ends among several cations, of which M is only one and needn't be the nearest, so a film's different bonds can give much the same products. In a silicate X may have no second Si, so that the reaction there cuts no bridge between two Si. These reactions missed our thin check against measurements: the lowest energies of reaction were about 1.1 eV (530%) too low, the measured ones lay between our lowest and typical ones, and one of three orders was wrong. In small molecules all four functionals put such tops about 0.2 eV (15%) under CCSD(T)'s, so their agreement doesn't bound the error. A typical value is also unsure by about 0.2 eV (11 to 27%), from the choice of bonds. In films with a metal, a harder search moved values by up to 0.4 eV (about half their size), and a large molecule's typical ones by far more."], "members": [{"member": "Al–O", "note": "It's over 3 bonds. The potential found a path of this reaction's own at only 15 of 24 random bonds. M and X stay bonded at 1 of them. A doubt at one of them: The path's own end is only 0.10 eV under its top, so the way on to the products' lowest form may pass higher.", "r²SCAN+rVV10": 2.1, "r²SCAN": 2.22, "rev-vdW-DF2": 2.17, "PBE0-D3(BJ)": 1.97}, {"member": "Zr–O", "note": "It's over 3 bonds. M and X stay bonded at 3 of them. A doubt at one of them: The path's own end is only 0.06 eV under its top, so the way on to the products' lowest form may pass higher.", "r²SCAN+rVV10": 2.38, "r²SCAN": 2.49, "rev-vdW-DF2": 2.44, "PBE0-D3(BJ)": 2.21}], "agreement": {"margin": 0.1, "all methods": {"on_each_member's_sign": {"agree": 2, "disagree": 0}, "on_each_pair's_order": {"agree": 1, "disagree": 0}}, "r²SCAN against r²SCAN+rVV10": {"on_each_member's_sign": {"agree": 2, "disagree": 0}, "on_each_pair's_order": {"agree": 1, "disagree": 0}, "mean_difference": 0.115, "mean_absolute_difference_as_percent_of_the_mean_size": 5.1, "mean_absolute_difference_in_changes_between_members_as_percent_of_their_mean_size": 3.6}, "rev-vdW-DF2 against r²SCAN+rVV10": {"on_each_member's_sign": {"agree": 2, "disagree": 0}, "on_each_pair's_order": {"agree": 1, "disagree": 0}, "mean_difference": 0.065, "mean_absolute_difference_as_percent_of_the_mean_size": 2.9, "mean_absolute_difference_in_changes_between_members_as_percent_of_their_mean_size": 3.6}, "PBE0-D3(BJ) against r²SCAN+rVV10": {"on_each_member's_sign": {"agree": 2, "disagree": 0}, "on_each_pair's_order": {"agree": 1, "disagree": 0}, "mean_difference": -0.15, "mean_absolute_difference_as_percent_of_the_mean_size": 6.7, "mean_absolute_difference_in_changes_between_members_as_percent_of_their_mean_size": 14.3}}}, {"quantity": "a typical energy of reaction, in eV", "methods_and_checks": ["Plane-wave PAW DFT in VASP 6.6.1, at Γ, in periodic amorphous cells with no surface, which a learned potential quenched or annealed and DFT relaxed. The learned potential PET-MAD searched the bonds, and r²SCAN+rVV10 repeated a few. The other methods are single points at its structures. A molecule H–Y splits across a bond M–X, to give M–Y and X–H. It reacts, with no second one to help it, and energies have no zero-point term. A top is a path's highest saddle, and its barrier counts from the lowest minimum found before it, inside the film. A lowest value is among the few bonds that DFT repeated, and a typical one is a mean over about three near the potential's median. Energies over the free gas include the strain of making room in a cell of fixed volume, which a surface would spare, and which can outweigh the bonds' own energies in a dense film or for a large molecule. At a metal, Y usually ends among several cations, of which M is only one and needn't be the nearest, so a film's different bonds can give much the same products. In a silicate X may have no second Si, so that the reaction there cuts no bridge between two Si. These reactions missed our thin check against measurements: the lowest energies of reaction were about 1.1 eV (530%) too low, the measured ones lay between our lowest and typical ones, and one of three orders was wrong. In small molecules all four functionals put such tops about 0.2 eV (15%) under CCSD(T)'s, so their agreement doesn't bound the error. A typical value is also unsure by about 0.2 eV (11 to 27%), from the choice of bonds. In films with a metal, a harder search moved values by up to 0.4 eV (about half their size), and a large molecule's typical ones by far more."], "members": [{"member": "Al–O", "note": "It's over 3 bonds. The potential found a path of this reaction's own at only 15 of 24 random bonds. M and X stay bonded at 1 of them.", "r²SCAN+rVV10": 1.32, "r²SCAN": 1.45, "rev-vdW-DF2": 1.39, "PBE0-D3(BJ)": 1.15}, {"member": "Zr–O", "note": "It's over 3 bonds. M and X stay bonded at 3 of them.", "r²SCAN+rVV10": 1.81, "r²SCAN": 1.93, "rev-vdW-DF2": 1.9, "PBE0-D3(BJ)": 1.61}], "agreement": {"margin": 0.1, "all methods": {"on_each_member's_sign": {"agree": 2, "disagree": 0}, "on_each_pair's_order": {"agree": 1, "disagree": 0}}, "r²SCAN against r²SCAN+rVV10": {"on_each_member's_sign": {"agree": 2, "disagree": 0}, "on_each_pair's_order": {"agree": 1, "disagree": 0}, "mean_difference": 0.125, "mean_absolute_difference_as_percent_of_the_mean_size": 8.0, "mean_absolute_difference_in_changes_between_members_as_percent_of_their_mean_size": 2.0}, "rev-vdW-DF2 against r²SCAN+rVV10": {"on_each_member's_sign": {"agree": 2, "disagree": 0}, "on_each_pair's_order": {"agree": 1, "disagree": 0}, "mean_difference": 0.08, "mean_absolute_difference_as_percent_of_the_mean_size": 5.1, "mean_absolute_difference_in_changes_between_members_as_percent_of_their_mean_size": 4.1}, "PBE0-D3(BJ) against r²SCAN+rVV10": {"on_each_member's_sign": {"agree": 2, "disagree": 0}, "on_each_pair's_order": {"agree": 1, "disagree": 0}, "mean_difference": -0.185, "mean_absolute_difference_as_percent_of_the_mean_size": 11.8, "mean_absolute_difference_in_changes_between_members_as_percent_of_their_mean_size": 6.1}}}]}